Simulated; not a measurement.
{"formula": "Y3Au3Sb4", "space_group": "I-43d", "property": "point defect", "of": {"defect": "Sn on Sb's site"}, "method": {"name": "HSE06 supercell at one k-point, with the atoms held where r²SCAN left them after a search in PBEsol, and corrected for its size", "program": "VASP 6.6.1, with our DFT code for the band gap and the permittivities, and pydefect 0.10.1 for the correction"}, "notes": ["Only the nearest neighbours are listed, so longer bonds may be left out."], "caution": "Some of these results are doubtful; see the notes after them.", "structure": {"cell": {"a": 9.908}, "sites": [["Y", "12a", 0.375, 0, 0.25], ["Au", "12b", 0.875, 0, 0.25], ["Sb", "16c", 0.0867, 0.0867, 0.0867]], "relaxed_in": "r²SCAN", "starting_structure": "a measured one from the Crystallography Open Database"}, "values": {"host_band_gap_eV": 0.97}, "ground_state": {"method": "r²SCAN", "program": "our DFT code", "energy_above_hull_meV_per_atom": 0, "magnetic_order": "none"}, "notes_on_the_results": {"notes": ["Charges from +3 to −1 were calculated, in a supercell of 60 atoms whose images lie 9.9 Å apart. There, at one mean-value k-point, away from Γ, VASP relaxed 15 defect structures with PBEsol, and then, with r²SCAN, the best at each charge that the defect held. A relaxation stops, often at its first step in the second functional, once it is predicted to gain under 4 meV more in the first or 8 meV in the second, and that gain is counted. One that runs out of steps may have up to 50 meV left. The size correction (after Kumagai and Oba) uses a static permittivity of 31.", "VASP then ran HSE06 on four of the defect's structures and on the perfect cell, with the atoms held. Those are the states that were stable in r²SCAN or might become so, and the hybrid hasn't tested any other charge. The valence-band top is the perfect cell's highest level, moved by r²SCAN's step from its k-point to the true top, and the gap of 1.0 eV is HSE06's by our DFT code. These values leave out spin–orbit coupling, which narrows the ground state's gap by 0.07 eV.", "A carrier is widely spread in the hybrid. In so small a cell its exchange with itself and the size correction then make its level too deep, so that isn't settled. In our tests such acceptors came out 0.15 to 0.35 eV deeper than measured.", "As the Fermi level rises through the gap, the defect's charge seems to go from +1 to 0, then −1. (+1/0) isn't settled, and came out 0.32 eV above the valence-band top and 0.65 eV below the conduction-band bottom. (0/−1) isn't settled, and came out 0.33 eV above the valence-band top and 0.64 eV below the conduction-band bottom.", "Counting from the valence-band top, the study from r²SCAN's energies, in the same gap, has (+2/0) at 0.17 eV; (0/−1) at 0.19 eV.", "At a charge of −1, it has 3 Au at 2.77 Å and 6 Y at 3.30 to 3.48 Å, where Sb had 3 Au at 2.78 Å and 6 Y at 3.39 to 3.47 Å. At a charge of 0, with one unpaired electron, it has 3 Au at 2.75 Å and 6 Y at 3.42 to 3.45 Å, where Sb had 3 Au at 2.78 Å and 6 Y at 3.39 to 3.47 Å. At a charge of +1, it has 3 Au at 2.70 Å and 4 Y at 3.28 to 3.76 Å, where Sb had 3 Au at 2.78 Å and 6 Y at 3.39 to 3.47 Å (of which 2 Y are now 3.80 Å away), and lies 0.5 Å off the site.", "At a charge of +1 and 0 a carrier has a wide orbital, which in so small a cell gains up to 0.09 eV too much by exchange with itself, so it may be bound that much less.", "The remaining notes are on the crystal's structure and ground state.", "Without spin–orbit coupling, a narrow gap in r²SCAN of a compound of Sb, Te, Hg or Tl can be too wide as well as too narrow."], "on_the_method": {"known_error": "Only two deep acceptors' levels were checked, which were 0.06 and 0.13 eV deeper than measured."}}, "run_times": {"this_property": ["Our DFT code, r²SCAN single point (20 atoms, 3×3×3 k-mesh): 10 s on 4 vCPUs (AMD EPYC).", "Our DFT code, HSE06 single point with band energies (20 atoms, 32 k-points, bands at 1 k-point): 2.7 min on 16 vCPUs (AMD EPYC).", "Our DFT code, r²SCAN single point with band energies (20 atoms, 32 k-points, bands at 4 k-points): 15 s on 4 vCPUs (AMD EPYC).", "Our DFT code, r²SCAN DFPT Γ-point phonons, permittivity and Born charges with their ground state (20 atoms, 4×4×4 k-mesh, further k-points of its own for the field's response): 4.9 min on 16 vCPUs (AMD EPYC).", "pydefect, finite-size charge corrections, 20 runs: 2 to 3 s each on 4 vCPUs (AMD EPYC), summing to 56 s.", "Its runs, timed or not, include those on the perfect crystal, and the semilocal search for the defect's structures."]}}